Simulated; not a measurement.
{"formula": "Ba3(PO4)2", "space_group": "R-3m", "property": "point defect", "of": {"defect": "Sr on Ba's site", "site": ["Ba", "3a", 0, 0, 0]}, "method": {"name": "r²SCAN supercell at one k-point, searched from several starting structures in PBEsol, corrected for its size, and set against HSE06's band edges", "program": "VASP 6.6.1, with our DFT code for the band edges and the permittivity, and pydefect 0.10.1 for the correction", "known_error": "This sort of defect wasn't checked systematically, but donors' levels deeper than 0.1 eV were 0.4 eV from measured ones on average, and anion vacancies' 0.6 eV; formation energies were 0.5 eV off for Schottky and Frenkel pairs, nearly all in halides, and a like calculation of neutral oxygen vacancies was 0.8 eV off."}, "notes": ["O₂ is taken as no richer than at 1000 K and 1 bar, and all else is at 0 K.", "The remaining notes are on the crystal's structure and ground state.", "The gap in r²SCAN is typically 20 to 30% too narrow, by our tests."], "caution": "Some of these results are doubtful; see the notes after them.", "values": {"host_band_gap_eV": 7.0, "stable_charges": [0], "further_charges_may_be_stable": true, "transition_levels": [], "formation_energy_with_fermi_level_at_valence_band_top_eV": {"0": 0.03, "-1": 7.24, "-2": 14.83}, "formation_energy_with_fermi_level_in_mid_gap_eV": 0.03, "growth_for_these_energies": {"favours_the_defect": "most", "chemical_potentials_from_elements_at_0_K_eV": {"Sr": -4.85, "Ba": -4.8}, "in_equilibrium_with": ["solid Sr₃(PO₄)₂ from the Materials Project"]}}, "structure": {"cell": {"a": 5.613, "c": 21.063}, "sites": [["Ba", "3a", 0, 0, 0], ["Ba", "6c", 0, 0, 0.2088], ["P", "6c", 0, 0, 0.4075], ["O", "6c", 0, 0, 0.3345], ["O", "18h", 0.1501, 0.8499, 0.5674]], "relaxed_in": "r²SCAN", "starting_structure": "a measured one from the Crystallography Open Database"}, "ground_state": {"method": "r²SCAN", "program": "our DFT code", "energy_above_hull_meV_per_atom": 0, "magnetic_order": "none"}, "notes_on_the_results": {"notes": ["Charges from +4 to −2 were calculated, in a supercell of 52 atoms whose images lie 9.6 Å apart. There, at one mean-value k-point, away from Γ, VASP relaxed 24 defect structures with PBEsol, and then, with r²SCAN, the best at each charge that the defect held. A relaxation stops, often at its first step in the second functional, once it is predicted to gain under 4 meV more in the first or 8 meV in the second, and that gain is counted. One that runs out of steps may have up to 50 meV left. The size correction (after Kumagai and Oba) uses a static permittivity of 9.8 to 15.7 by axis. Of two sites it is on the one that is lowest at a charge of 0, by 0.06 eV in PBEsol. Its other charges were started only there, and on another site its levels may differ.", "Aligned by the mean electrostatic potential, HSE06's valence-band top lies 0.82 eV below r²SCAN's, and its conduction-band bottom 0.28 eV above r²SCAN's, whose gap is 5.90 eV with the supercell's settings. Unless it is said below, a deep level stays put while those edges move, so its depth changes by that edge's shift.", "No negative state was found to be stable in the gap (though the crossing (0/−1) lies only 0.22 eV inside the conduction band).", "At a charge of 0, it has 12 O at 2.64 to 3.31 Å, where Ba had 12 O at 2.75 to 3.24 Å. At a charge of +2, it has 9 O at 2.55 to 3.16 Å, where Ba had 12 O at 2.75 to 3.24 Å (of which 3 O are now 3.51 to 4.32 Å away), and 4 O atoms have moved 0.7 to 0.9 Å off their sites, and two O have formed a bond of 1.53 Å. At a charge of +1 the defect has the localised hole. It is shared by two O, which close from 3.18 to 2.41 Å and hold 44% and 38% of its orbital.", "The following capture's numbers are only for information, and aren't settled, since the energy of one of its two charges isn't. At a charge of +1 the defect can capture an electron from the conduction-band bottom, which frees 6.05 eV. The atoms then move, by 4.6 amu^½ Å in mass-weighted distance, and give 1.64 eV to phonons, so the emission peaks at 4.41 eV. Of that relaxation, 0.47 eV is the correction for the cell's size, mostly for the ions' polarisation beyond it. The motion and its forces are only those within the cell. By the forces that set off that motion, the phonons' mean energy is 66 meV, and so the Huang–Rhys factor is 25. That makes the band 0.77 eV wide at half its height in the cold, and 0.84 eV at 300 K. The two states' parabolas cross 3.0 eV up, which is the classical barrier to capture without light. Any error in HSE06's gap passes into these energies.", "A hole traps itself beside it by 0.95 eV, and in the perfect crystal by 0.87 eV, so the defect hardly binds it, and the energy and levels at a charge of +1 aren't counted. Whether a charge more positive than 0 is stable isn't known, since that turns on an energy that this method can't give.", "These numbers aren't settled, and are only for information. With the Fermi level at the valence-band top, the formation energy came out at −1.70 eV at a charge of +2 and −0.93 eV at +1. A localised carrier's energy is from an orbital of the distorted cell without it, and moves with its band edge from r²SCAN to HSE06. Counted from the valence-band top, the runs put the level (+2/+1) at 0.78 eV and the level (+1/0) at 0.95 eV.", "At a charge of −1 and −2, where it isn't stable, the last carriers may be the band's own, which only so small a cell holds near the defect. An electron that might trap itself beside it wasn't sought. This Sr has no valence electron left to give once the defect's charge is 0, so at +2 the further holes are on the host's atoms. Only the nearest neighbours are listed, so longer bonds may be left out. HSE06 often makes so wide a gap too narrow, by a few tenths of an eV or, in the widest, by over 2 eV, so levels may lie further from one edge or both than is given, and one just inside the true gap may be missed. The edges' error also passes into the formation energies of charged states, and of those with a shallow or localised carrier."]}, "run_times": {"this_property": ["Our DFT code, r²SCAN single point (13 atoms, 4×4×4 k-mesh): 9 s on 4 vCPUs (AMD EPYC).", "Our DFT code, HSE06 single point with band energies (13 atoms, 36 k-points, bands at 4 k-points): 43 s on 16 vCPUs (AMD EPYC).", "Our DFT code, r²SCAN single point with band energies (13 atoms, 108 k-points, bands at 4 k-points): 7 s on 4 vCPUs (AMD EPYC).", "Our DFT code, r²SCAN DFPT Γ-point phonons, permittivity and Born charges with their ground state (13 atoms, 4×4×4 k-mesh, further k-points of its own for the field's response): 19 s on 16 vCPUs (AMD EPYC).", "pydefect, finite-size charge corrections, 30 runs: 2 to 3 s each on 4 vCPUs (AMD EPYC), summing to 71 s.", "Its runs, timed or not, include those on the perfect crystal, and any on an element, but not those behind its hull of competing phases."]}}